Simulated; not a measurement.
{"formula": "C16H20N2O8", "space_group": "P-1", "property": "Bader charges", "method": {"name": "r²SCAN+rVV10, with Bader's analysis of the density", "program": "our DFT code", "known_error": "In our tests on over 100 crystals, our DFT code's and VASP's mean charges of an element differed by 0.01 e in the median, and by about 0.3 e at most, in perchlorates, where our DFT code's match a calculation with all the electrons."}, "notes": ["Sites are numbered by element in the order of the structure's list, and are given only where an element's atoms differ by 0.05 e or more.", "A Bader charge is not an oxidation state: in a salt it's usually smaller, and in an alloy it also counts how the atoms share the space.", "Our own script averages the atoms' charges, and gives any maximum of the density on a bond between two like atoms of a non-metal or metalloid to those atoms.", "The remaining notes are on the crystal's structure and ground state.", "In a crystal of molecules, the gap in r²SCAN+rVV10 was typically 35 to 45% narrower than by G₀W₀ in our tests."], "values": {"mean_charges_e": {"C": 0.35, "H": 0.3, "O": -1.21, "N": -0.87}, "charges_of_unlike_sites_e": {"C1": 0.03, "C2": -0.02, "C3": 0.0, "C4": 0.65, "C5": 0.57, "C6": 0.43, "C7": 0.52, "C8": 0.58, "H1": 0.08, "H2": 0.62, "H3": 0.62, "H4": 0.09, "H5": 0.66, "H6": 0.07, "H7": 0.62, "H8": 0.05, "H9": 0.08, "H10": 0.06, "O1": -1.27, "O2": -1.17, "O3": -1.17, "O4": -1.24}, "mean_basin_volumes_Å3": {"C": 9.0, "H": 4.3, "O": 15.4, "N": 13.6}}, "structure": {"cell": {"a": 4.736, "b": 8.569, "c": 10.348, "alpha": 103.1, "beta": 101, "gamma": 102.34}, "sites": [["C", "2i", 0.0036, 0.1938, 0.3453], ["C", "2i", 0.0474, 0.9765, 0.6662], ["C", "2i", 0.206, 0.7486, 0.7331], ["C", "2i", 0.2801, 0.3021, 0.436], ["C", "2i", 0.3056, 0.0888, 0.7541], ["C", "2i", 0.3778, 0.353, 0.1015], ["C", "2i", 0.4633, 0.861, 0.8207], ["C", "2i", 0.4829, 0.9686, 0.1695], ["H", "2i", 0.1157, 0.9776, 0.3922], ["H", "2i", 0.1031, 0.9081, 0.0397], ["H", "2i", 0.1736, 0.5916, 0.3735], ["H", "2i", 0.1644, 0.6177, 0.7258], ["H", "2i", 0.1877, 0.287, 0.7311], ["H", "2i", 0.1881, 0.3642, 0.0301], ["H", "2i", 0.2643, 0.6855, 0.2694], ["H", "2i", 0.3966, 0.4274, 0.2048], ["H", "2i", 0.4305, 0.2426, 0.4882], ["H", "2i", 0.418, 0.608, 0.9306], ["O", "2i", 0.1098, 0.664, 0.3181], ["O", "2i", 0.2341, 0.8548, 0.087], ["O", "2i", 0.3207, 0.1802, 0.0969], ["O", "2i", 0.3696, 0.2552, 0.7715], ["N", "2i", 0.3597, 0.4618, 0.4562]], "relaxed_in": "r²SCAN+rVV10", "starting_structure": "a measured one from the Crystallography Open Database"}, "ground_state": {"method": "r²SCAN+rVV10", "program": "our DFT code", "energy_above_hull_meV_per_atom": 235, "magnetic_order": "none"}, "notes_on_the_results": {"notes": ["The remaining notes are on the crystal's structure and ground state.", "Its volume ends 6% smaller than in the measured structure from which it began. The calculation leaves out thermal and zero-point expansion."]}, "run_times": {"this_property": ["Our DFT code, r²SCAN+rVV10 single point with Bader charges (46 atoms, 120 k-points): 30 s on 16 vCPUs (AMD EPYC)."]}}